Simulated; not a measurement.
{"formula": "ZrTa2Al", "space_group": "P4mm", "property": "optical response and colour of a metal", "method": {"name": "r²SCAN", "program": "dft", "known_error": "In our tests on 21 metals, its reflectance near 633 nm missed the measured one by 4 percentage points in the median, but by 19 to 28 in copper, TiN and AuAl₂, and in an earlier test by 38 in VN."}, "notes": ["The spectrum is that of independent particles, without local fields or spin–orbit coupling. The free electrons' damping isn't calculated, but taken as 0.1 eV. The transitions between bands are smeared by 0.1 eV, and their lifetimes, which would smooth peaks and dips, are left out.", "A reflectance is a flat surface's at normal incidence, and the colour is that of its mirror reflection in daylight. They and ε are means over polarisations. The film is free-standing and has that mean ε, and the sunlight is AM1.5G. The sphere is far smaller than the wavelength, and a value for a range is a mean over photon energy. The dip is the lowest clear local minimum from 390 to 750 nm, and its place is only rough.", "The lowest plasmon is taken as the first energy at which ε₁ rises through zero with an ε₂ under 2, or under 5 if that zero is sharp. The strongest peak of energy loss can lie far higher. Over 8 eV ε₁ often grazes zero, so the plasmon can be many eV wide, and another zero could have counted. Its energy hasn't been tested against measurement."], "values": {"unscreened_plasma_energy_of_free_electrons_eV": 4.15, "least_unscreened_plasma_energy_over_polarisations_eV": 3.38, "polarisation_of_plasmon_and_onset": "across c", "lowest_plasmon_eV": 18.92, "interband_onset_eV": null, "reflectance_percent": {"450 nm": 59, "550 nm": 53, "633 nm": 56, "650 nm": 56}, "permittivity_at_633_nm": {"ε1": 4.9, "ε2": 26}, "dip_in_reflectance": {"wavelength_nm": 560, "reflectance_percent": 53}, "interband_ε2": {"0.5 eV": 34, "0.75 eV": 40, "1 eV": 31, "1.25 eV": 32, "1.5 eV": 26, "2 eV": 26, "3 eV": 17, "5 eV": 12}, "colour_CIELAB": {"L*": 79, "a*": 1, "b*": -4, "C*": 4}, "sunlight_absorbed_by_an_opaque_piece_percent": 42, "daylight_through_a_10_nm_film_percent": 17, "width_of_hyperbolic_range_eV": 0.0, "absorption_of_a_small_sphere_in_water_um2_per_um3": {"400 to 700 nm": 11, "700 to 1350 nm": 4.4}, "mean_interband_ε2_from_800_to_2500_nm": 33}, "structure": {"cell": {"a": 3.419, "c": 6.389}, "sites": [["Zr", "1a", 0, 0, 0], ["Ta", "1a", 0, 0, 0.4956], ["Ta", "1b", 0.5, 0.5, 0.2685], ["Al", "1b", 0.5, 0.5, 0.7277]], "relaxed_in": "r²SCAN", "starting_structure": "a calculated one from the Alexandria database"}, "ground_state": {"method": "r²SCAN", "program": "dft", "energy_above_hull_meV_per_atom": 104, "magnetic_order": "none"}, "notes_on_the_results": {"notes": ["The free electrons' plasma energy is 4.15 eV (4.5 across c and 3.4 along c). The plasmon is given for light polarised across c, where the crystal conducts best. That polarisation's ε₁ first rises through zero at 1.09 eV, but with an ε₂ of 32 that is too damped to count as a plasmon. The lowest zero that is sharp, or has little loss, is the plasmon at 18.92 eV.", "Up to 8 eV, the mean ε₂ of the transitions between bands has local peaks of 29 at 2.5 eV and 14 at 5.3 eV. For light polarised across c, the ε₂ of the transitions between bands is already over 1 at 0.3 eV, the lowest energy that is looked at, so no onset is given. A clear window, in which it stays under 1 just above the plasmon, is looked for only where the plasmon lies under 5 eV.", "Between 0.5 and 5 eV, a small sphere of it in water absorbs with its most prominent peak at 4.54 eV, where its cross-section for each volume is 44 μm² per μm³ and ε is −0.18 + 8.9i for the polarisation that absorbs most. The sphere's plasmon needs ε₁ near −3.5 and a small ε₂.", "From 0.48 eV to 1.09 eV, ε₁ is negative for one polarisation and positive for another, and that is the widest of several such stretches. But to count as hyperbolic it has to be larger in size than ε₂ in both, and no such range is 0.05 eV wide. Within that stretch it comes nearest at 0.58 eV, where ε is −18 + 50i across c and 13 + 35i along c."]}, "run_times": {"this_property": ["r²SCAN single point with independent-particle optics (4 atoms, 810 k-points, 405-point k-mesh for the optics, 60 bands, k·p interpolation between the k-points): 53 s on 4 vCPUs (Intel Xeon)."]}}